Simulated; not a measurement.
{"formula": "Mg4RhAg2", "space_group": "R-3m", "property": "relaxed structure and formation energy", "method": {"name": "r²SCAN", "program": "dft", "known_error": "On alloys and other crystals with few anions or none in our tests, it missed measured formation enthalpies by 0.05 eV per atom and volumes by 1.5% on average. Its competing phases and elements may have used any of our builds. Put on one zero, their energies agreed within 0.13 meV per atom in nine of ten, but about one magnetic run in fifty ended in another state."}, "notes": ["A learned potential took the relaxation's first steps, and DFT finished it. No distortion of lower symmetry was looked for, except any that an order of spins or orbitals brings, so the crystal may be unstable against one.", "The hull is built from a list of measured and predicted phases of these elements, in the same method. Most of those were relaxed by a learned potential and then loosely by DFT, which in a few left the potential's cell as it was.", "In our tests the cohesive energies of 22 transition metals missed by 0.4 eV per atom on average, and a compound carries its elements' errors in proportion.", "The states at the Fermi level are averaged over about 0.1 eV.", "A label such as Mg1 counts that element's sites, in the structure's order.", "The formation energy is relative to hcp Mg, fcc Rh and fcc Ag.", "Our list of phases has no other structure of this formula, so none was compared."], "structure": {"cell": {"a": 4.514, "c": 22.326}, "sites": [["Mg", "6c", 0, 0, 0.1254], ["Mg", "6c", 0, 0, 0.3745], ["Rh", "3a", 0, 0, 0], ["Ag", "6c", 0, 0, 0.2532]], "relaxed_in": "r²SCAN", "before_relaxation": {"source": "a calculated one from the Alexandria database", "space_group": "R-3m", "cell": {"a": 4.567, "c": 22.306}, "sites": [["Mg", "6c", 0, 0, 0.1254], ["Mg", "6c", 0, 0, 0.375], ["Rh", "3a", 0, 0, 0], ["Ag", "6c", 0, 0, 0.2527]]}}, "values": {"formation_energy_eV_per_atom": -0.242, "energy_above_hull_meV_per_atom": 62, "cohesive_energy_eV_per_atom": 2.82, "band_gap_eV": 0.0, "states_at_fermi_level_per_eV_per_atom": 0.4, "unenhanced_sommerfeld_coefficient_mJ_per_K2_per_mol_of_atoms": 0.94, "density_g_per_cm3": 5.26, "volume_Å3_per_atom": 18.76, "magnetic_order": "none", "dimensions_of_bonding": 3, "is_polar": false, "nearest_neighbours_Å": {"Mg–Ag": 2.71, "Mg–Rh": 2.76}, "neighbours": {"Mg1": "4 Ag (3 at 2.80 and 1 at 2.85 Å), 1 Rh at 2.80 Å and 6 Mg (3 at 3.19 and 3 at 3.21 Å)", "Mg2": "4 Ag (1 at 2.71 and 3 at 2.75 Å), 3 Rh at 2.76 Å and 6 Mg (3 at 3.19 and 3 at 3.21 Å)", "Rh": "8 Mg (6 at 2.76 and 2 at 2.80 Å) and 6 Ag at 3.16 Å", "Ag": "8 Mg at 2.71 to 2.85 Å and 3 Rh at 3.16 Å"}, "lowest_mixture_of_other_formulas": [{"formula": "MgAg", "space_group": "Pm-3m", "share_of_atoms": 0.571, "formation_energy_eV_per_atom": -0.211, "structure_is_from": "the Materials Project"}, {"formula": "Mg2Rh", "space_group": "I4/mmm", "share_of_atoms": 0.429, "formation_energy_eV_per_atom": -0.429, "structure_is_from": "the Materials Project"}], "energy_above_that_mixture_meV_per_atom": 62}, "notes_on_the_results": {"notes": ["No lower state came from starting with parallel spins."]}, "run_times": {"relaxation_and_ground_state": ["The learned potential PET-MAD, first guess at the structure, which DFT may not use (7 atoms): 15 s on 4 vCPUs (Intel Xeon).", "r²SCAN single point, 5 runs (7 atoms): from 6 s (256 k-points, light settings) to 13 s (864 k-points) on 4 vCPUs (AMD EPYC), summing to 49 s.", "r²SCAN relaxation (7 atoms, 320 k-points, 6 steps): 13 s on 4 vCPUs (AMD EPYC).", "r²SCAN single point with band energies (7 atoms, 392 k-points, bands at 180 k-points): 19 s on 4 vCPUs (AMD EPYC).", "Together these used 6.4 vCPU-minutes."]}}